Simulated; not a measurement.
{"formula": "Y3Au4Ge2Si2", "space_group": "Immm", "property": "orbital make-up of the electronic states", "method": {"name": "r²SCAN, with Löwdin's projections of the states", "program": "our DFT code", "known_error": "In our tests on 61 crystals, our DFT code and VASP agreed within 0.05 eV on a centre and 1 point on a share nine times in ten, but another choice of orbitals often changes a share by 10 to 60% of itself, and typically moves a centre by 0.1 eV, or by 0.3 for an early metal's d and 0.7 for a metal's p."}, "notes": ["Our DFT code projects the states on free atoms' orbitals, made orthogonal by Löwdin's method, and our own script averages over energy, so counts and shares are approximate.", "A shell's centre is the mean energy of the middle 80% of its filled states, over all its element's atoms, and its marks are the means around their 10% and 90% points. Its count includes its share of the bonds, so a formally empty shell has one too.", "Energies are from the Fermi level, and states are counted down to −12 eV, or −17 for Y 4d, Ge 4s, Ge 4p and Si 3p. A shell may have gaps between its marks, so its centre is a mean and needn't be a level. Weight in a distant band can pull a mark far out, and the centre too.", "Densities of states are of both spins, and are converged to about 5%, except beside narrow peaks and in dips. Those at the Fermi level are averaged over about 0.1 eV, so beside a steep edge they take in its tail.", "The rest of the states lies in shells that aren't named, such as most elements' outer s, or in no orbital, as between the atoms. Most metals' empty p shells aren't projected on, so their neighbours' counts and shares take in part of that weight.", "The d shell of Y is wide enough to take in part of the neighbours' states, so its weight in the filled states and at the Fermi level can be too high.", "These states are calculated without spin–orbit coupling, which would split Au 5d."], "values": {"filled_shells": {"Y 4d": {"electrons_per_atom": 2.2, "centre_eV": -3.04, "lower_mark_eV": -8.3, "upper_mark_eV": -0.6}, "Au 5d": {"electrons_per_atom": 9.6, "centre_eV": -5.65, "lower_mark_eV": -7.1, "upper_mark_eV": -3.8}, "Ge 4s": {"electrons_per_atom": 1.4, "centre_eV": -9.28, "lower_mark_eV": -11.0, "upper_mark_eV": -4.2}, "Ge 4p": {"electrons_per_atom": 3.1, "centre_eV": -3.29, "lower_mark_eV": -6.7, "upper_mark_eV": -1.2}, "Si 3p": {"electrons_per_atom": 3.2, "centre_eV": -3.9, "lower_mark_eV": -7.4, "upper_mark_eV": -0.9}}, "states_at_the_fermi_level_per_eV_per_atom": 0.17, "mean_states_per_eV_per_atom_in_ranges_from_the_fermi_level": {"−1.5 to 0 eV": 0.36, "−0.3 to 0 eV": 0.19, "0 to 0.3 eV": 0.2, "0 to 1.5 eV": 0.35}, "shares_at_the_fermi_level_percent": {"Y 4d": 46, "Si 3p": 20, "Au 5d": 13, "Ge 4p": 8, "Ge 4s": 1, "the rest": 12}, "states_at_the_fermi_level_per_eV_per_atom_of_its_element": {"Y 4d": 0.28, "Au 5d": 0.062, "Ge 4s": 0.008, "Ge 4p": 0.075, "Si 3p": 0.18}}, "structure": {"cell": {"a": 4.282, "b": 6.934, "c": 14.396}, "sites": [["Y", "2a", 0, 0, 0], ["Y", "4j", 0.5, 0, 0.3737], ["Au", "8l", 0, 0.2992, 0.3284], ["Ge", "4h", 0, 0.1857, 0.5], ["Si", "4i", 0, 0, 0.2163]], "relaxed_in": "r²SCAN", "starting_structure": "a calculated one from the Open Quantum Materials Database"}, "ground_state": {"method": "r²SCAN", "program": "our DFT code", "energy_above_hull_meV_per_atom": 33, "magnetic_order": "none"}, "notes_on_the_results": {"notes": ["Within 1.5 eV of the Fermi level the density of states, per eV and atom and averaged over about 0.1 eV, is highest (0.57) at −1.40 eV. Within 1.5 eV of the Fermi level it is lowest (0.17) at the Fermi level."]}, "run_times": {"this_property": ["Our DFT code, r²SCAN single point with density of states (11 atoms, 9×9×9 k-mesh, 16×16×16 k-mesh for the density of states): 60 s on 16 vCPUs (AMD EPYC)."]}}